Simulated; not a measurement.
{"reaction": "[Lu(OiPr)3]2 → 2 Lu(OiPr)3", "what": "Splitting the dimer of triisopropoxolutetium, in the gas", "ligands": {"OiPr": "isopropoxo"}, "about": "Each species is calculated as one uncharged molecule in vacuum, in its lowest form found, whatever its form in a real solid, liquid or vapour. Molecules are chosen to fill series, and some have never been made.", "series": ["Splitting the dimer of M(OiPr)3, in the gas", "Splitting the dimer of LuZ3, in the gas"], "method": {"program": "The DFT code, in Gaussian basis sets, with all electrons and scalar relativity (X2C).", "structures": "Shapes, conformers and spins were searched with the learned potential OrbMol-v2. The lowest few of each spin were then relaxed in PBE0-D3(BJ), which also gave the harmonic vibrations. That used x2c-TZVPPall on C and H, and the energies' basis on other atoms.", "energies": "Single points on those structures, each with a search for lower electronic states, in x2c-TZVPPall (quadruple zeta from K on) with added diffuse functions, and with no counterpoise correction. Open shells are unrestricted, and so is a singlet where that lowers it. Each species has the spin that is lowest in ωB97M-V, which is the main method. ωB97M(2) is a double hybrid.", "thermal_terms": "An ideal gas at 1 bar, of rigid rotors with PBE0-D3(BJ)'s unscaled harmonic vibrations. The entropy of modes under about 100 cm⁻¹ is damped by Grimme's formula. Only one conformer counts, so entropies and free energies of floppy molecules are rough. All the methods share these terms, and the spin–orbit shift.", "charges_and_bond_orders": "Intrinsic charges and spin populations come from the DFT code's own form of intrinsic atomic orbitals, and bond orders are Wiberg–Mayer indices in similar orbitals.", "spin_orbit_coupling": "Its shift is that of self-consistent two-component PBE0, in a triple-zeta basis with spin–orbit core potentials on heavy atoms. A light degenerate radical has its first-order lowering instead, and a free F, Cl or Br atom has its hydride's shift plus that lowering (an atom's from the DFT code's built-in PBE atom)."}, "check_against_measurements": "This reaction counts as unchecked, as the check had too few cases like it. On 20 measured enthalpies of splitting dimers (halides of Li, Na, K, Al, Ga, In, Sn and Fe, and Al2Me6), ωB97M-V is off by a mean of 5 kJ/mol (3.1%), and passes the marks that were set beforehand.", "check_of_the_search": "Of 139 random reactions that were searched again, with 2.5 times the effort and other random starts, 0 of 263 species and 2 of 32 saddles came out over 4 kJ/mol lower. The largest fall in a barrier was 41 kJ/mol (13%). The reaction enthalpies moved by a mean of 0.1 kJ/mol (0.04%). That leaves out 1 whose repeat hadn't ended.", "products_less_reactants": {"enthalpy_at_298_K_kJ_per_mol": {"ωB97M-V": 317.0, "PBE0-D3(BJ)": 308.7, "r²SCAN-D4": 315.2, "ωB97M(2)": 319.4}, "agreement": "The 4 values agree on its sign. They span 11 kJ/mol, or 3% of ωB97M-V's.", "its_parts_kJ_per_mol": {"ωB97M-V electronic energy": 323.0, "spin–orbit shift": -0.6, "PBE0-D3(BJ) zero-point energy": -5.6, "heating to 298 K": 0.2}, "PBE0-D3(BJ)_entropy_at_298_K_J_per_mol_K": 281, "ωB97M-V_Gibbs_energy_at_1_bar_kJ_per_mol": {"298 K": 233, "500 K": 174, "700 K": 115}, "D3(BJ)_dispersion's_part_of_PBE0's_value_kJ_per_mol": 49.3}, "ceilings_on_the_rate": {"method": "A rough ceiling, as no path was searched: the equilibrium constant, times the rate at which the two products would rejoin if every collision of hard spheres 5 Å across did so, and at most kT/h. A barrier to rejoining, a change of spin or the need to line up makes the real rate lower, perhaps by powers of ten. It's the forward rate alone, in the high-pressure limit, so a small molecule at a reactor's pressure can be far slower, and a surface far faster. The rates aren't checked against measurements, and an error of 10 kJ/mol changes one 8-fold at 300 °C. The methods share their entropies, whose error can be tenfold too, and isn't in the spread.", "200 °C": {"log10_of_the_rate_per_s": {"ωB97M-V": -10.9, "PBE0-D3(BJ)": -10.0, "r²SCAN-D4": -10.7, "ωB97M(2)": -11.2}, "spread_across_methods_in_powers_of_ten": 1.2, "in_ωB97M-V": {"set_by": "the products' parting", "ΔH_kJ_per_mol": 314, "log10_of_the_prefactor_of_exp(−ΔH/RT)_per_s": 23.8}}, "300 °C": {"log10_of_the_rate_per_s": {"ωB97M-V": -4.8, "PBE0-D3(BJ)": -4.0, "r²SCAN-D4": -4.6, "ωB97M(2)": -5.0}, "spread_across_methods_in_powers_of_ten": 1.0, "in_ωB97M-V": {"set_by": "the products' parting", "ΔH_kJ_per_mol": 313, "log10_of_the_prefactor_of_exp(−ΔH/RT)_per_s": 23.7}}, "400 °C": {"log10_of_the_rate_per_s": {"ωB97M-V": -0.5, "PBE0-D3(BJ)": 0.2, "r²SCAN-D4": -0.3, "ωB97M(2)": -0.6}, "spread_across_methods_in_powers_of_ten": 0.8, "in_ωB97M-V": {"set_by": "the products' parting", "ΔH_kJ_per_mol": 311, "log10_of_the_prefactor_of_exp(−ΔH/RT)_per_s": 23.7}}}, "species": [{"species": "[Lu(OiPr)3]2", "name": "triisopropoxolutetium dimer", "formula": "C18H42Lu2O6", "spin": "singlet", "starts_relaxed": {"by the learned potential": 108, "by DFT, until clearly higher": 4}, "in_PBE0-D3(BJ)": {"bonds_to_the_centre": [{"ligand": "OiPr", "count": 4, "distances_Å": {"Lu–O": 1.994}, "bond_order": 0.92, "relaxed_force_constant_N_per_m": 304, "ligand's_intrinsic_charge_e": -0.44}, {"ligand": "OiPr", "count": 2, "binds": "bridging", "distances_Å": {"Lu–O": [2.174, 2.191]}, "sum_of_those_bonds'_orders": 1.01, "ligand's_intrinsic_charge_e": -0.37}], "angles_degrees": {"O–Lu–O": [78, 112, 113, 115, 116, 117]}, "distance_between_the_centres_Å": 3.39, "bond_order_between_the_centres": 0.02, "centre's_charge_e": {"intrinsic": 1.25, "Bader": 2.21}, "dipole_moment_D": 0.51, "highest_filled_level_eV": -6.94, "orbital_gap_eV": 6.35, "zero_point_energy_kJ_per_mol": 1538.7, "entropy_at_298_K_J_per_mol_K": 994, "strongest_harmonic_infrared_bands_[cm⁻¹,km/mol]": [[1043, 383], [1218, 1081], [1234, 401], [2961, 288], [3120, 440]], "atoms_Å": "Lu 0.000 0.000 0.000; C -1.030 3.741 -1.571; C -0.040 2.683 -2.032; C 1.388 3.203 -1.988; O -0.166 1.538 -1.258; H -0.982 4.632 -2.200; H -0.809 4.035 -0.541; H -2.047 3.348 -1.605; H -0.279 2.431 -3.077; H 1.512 4.081 -2.625; H 1.654 3.478 -0.964; H 2.084 2.432 -2.324; C -3.170 1.604 1.400; C -2.462 0.507 2.168; C -3.432 -0.349 2.961; O -1.733 -0.320 1.273; H -3.897 1.169 0.710; H -3.697 2.277 2.079; H -2.460 2.194 0.817; H -1.748 0.961 2.869; H -2.903 -1.143 3.495; H -4.179 -0.796 2.293; H -3.975 0.244 3.698; C 2.952 -1.767 2.282; C 2.950 -0.419 1.580; C 4.075 -0.319 0.563; O 1.725 -0.200 0.965; H 2.132 -1.824 3.000; H 3.890 -1.938 2.816; H 2.822 -2.570 1.551; H 3.110 0.361 2.341; H 3.965 -1.101 -0.194; H 4.046 0.650 0.062; H 5.053 -0.436 1.037; Lu -2.360 -2.335 0.685; C -1.181 -3.884 4.292; C -1.268 -4.583 2.945; C 0.097 -5.079 2.494; O -1.807 -3.729 1.995; H -0.788 -4.550 5.064; H -0.521 -3.015 4.217; H -2.169 -3.541 4.606; H -1.929 -5.457 3.057; H 0.524 -5.783 3.212; H 0.783 -4.234 2.390; H 0.019 -5.581 1.528; C -1.200 -4.059 -1.682; C -0.244 -2.880 -1.643; C 1.157 -3.305 -1.253; O -0.735 -1.912 -0.730; H -1.232 -4.556 -0.704; H -0.882 -4.807 -2.409; H -2.208 -3.737 -1.959; H -0.217 -2.422 -2.640; H 1.832 -2.447 -1.214; H 1.146 -3.768 -0.264; H 1.561 -4.023 -1.969; C -5.422 -3.144 -1.985; C -5.479 -2.500 -0.609; C -6.131 -1.128 -0.667; O -4.205 -2.402 -0.071; H -4.959 -4.130 -1.923; H -6.420 -3.260 -2.413; H -4.827 -2.524 -2.662; H -6.096 -3.142 0.040; H -5.548 -0.466 -1.313; H -6.172 -0.683 0.329; H -7.149 -1.185 -1.059"}}, {"species": "Lu(OiPr)3", "name": "triisopropoxolutetium", "formula": "C9H21LuO3", "spin": "singlet", "starts_relaxed": {"by the learned potential": 48, "by DFT, until clearly higher": 2}, "in_PBE0-D3(BJ)": {"bonds_to_the_centre": [{"ligand": "OiPr", "count": 3, "distances_Å": {"Lu–O": 1.991}, "bond_order": 0.92, "relaxed_force_constant_N_per_m": 317, "ligand's_intrinsic_charge_e": -0.45}], "angles_degrees": {"O–Lu–O": [120]}, "centre's_charge_e": {"intrinsic": 1.35, "Bader": 2.22}, "dipole_moment_D": 0.37, "highest_filled_level_eV": -7.02, "orbital_gap_eV": 5.51, "zero_point_energy_kJ_per_mol": 766.5, "entropy_at_298_K_J_per_mol_K": 637, "strongest_harmonic_infrared_bands_[cm⁻¹,km/mol]": [[1043, 343], [1213, 1125], [2968, 187], [3039, 126], [3123, 279]], "atoms_Å": "Lu 0.000 0.000 0.000; C -4.110 -0.499 0.410; C -3.149 0.416 1.150; C -3.522 1.877 0.969; O -1.847 0.190 0.718; H -4.089 -0.276 -0.661; H -3.824 -1.543 0.549; H -5.134 -0.371 0.766; H -3.211 0.176 2.222; H -2.824 2.519 1.510; H -4.530 2.079 1.338; H -3.481 2.145 -0.090; C 3.310 -2.436 0.246; C 2.154 -2.298 1.221; C 2.634 -1.860 2.594; O 1.212 -1.399 0.733; H 4.041 -3.169 0.596; H 3.815 -1.474 0.126; H 2.947 -2.755 -0.733; H 1.676 -3.284 1.329; H 3.134 -0.890 2.523; H 3.340 -2.578 3.016; H 1.790 -1.763 3.279; C 0.433 3.599 -1.982; C 1.192 2.296 -2.170; C 2.682 2.478 -1.939; O 0.688 1.317 -1.321; H -0.635 3.444 -2.145; H 0.573 3.969 -0.963; H 0.782 4.366 -2.677; H 1.046 1.964 -3.210; H 3.105 3.208 -2.633; H 2.863 2.828 -0.920; H 3.206 1.530 -2.072"}}], "notes_on_the_results": {"remarks": ["The dimer is bridged by 2 OiPr."]}, "run_times": ["search over shapes, conformers and spins, with the learned potential OrbMol-v2, 2 runs (34 to 68 atoms): 261 to 1,547 s each on 4 vCPUs (AMD EPYC, Intel Xeon).", "PBE0-D3(BJ) relaxations and vibrations, in the DFT code (68 atoms): 164 s on one H200.", "single points in four functionals, with PBE0's charges and bond orders, in the DFT code (68 atoms): 47 s on one H200.", "PBE0-D3(BJ) relaxations and vibrations, in the DFT code (34 atoms): 622 s on 16 vCPUs (Intel Xeon).", "single points in four functionals, with PBE0's charges and bond orders, in the DFT code (34 atoms): 183 s on 16 vCPUs (AMD EPYC).", "PBE0 single points without and with spin–orbit coupling, in the DFT code (68 atoms): 109 s on 32 vCPUs (Intel Xeon).", "PBE0 single points without and with spin–orbit coupling, in the DFT code (34 atoms): 40 s on 16 vCPUs (AMD EPYC)."]}